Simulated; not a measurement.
{"formula": "EuCuP2O7", "space_group": "P-1", "property": "band gap", "method": {"name": "HSE06, without phonons or spin–orbit coupling", "program": "our DFT code", "known_error": "In our tests on three rock-salt chalcogenides of divalent europium, HSE06's gap was 1 to 1.5 eV narrower than the measured one, and we have no test on its other compounds."}, "notes": ["The least direct gap is taken within one spin.", "With divalent europium this gap depends on the code: VASP's is usually about 0.3 eV narrower than our DFT code's.", "HSE06's band edges were sought on its k-mesh, at points where the ground state's bands lie at or near their edges, and where its own levels pointed to a narrower gap. So a place that symmetry doesn't fix is usually taken from those bands, and is only rough.", "HSE06 with spin–orbit coupling isn't set up here for magnets.", "Coordinates of k are in the reciprocal axes of the conventional cell.", "The remaining notes are on the crystal's structure and ground state.", "r²SCAN puts Eu's filled 4f levels too high, which narrows the gap of a compound of divalent Eu or closes it, and its volume can be 5% too small.", "Without a U, r²SCAN can turn an insulating oxide or halide with moments into a metal.", "r²SCAN can give a metal moments that are too large, or that the real one lacks, and can choose the wrong order."], "caution": "The crystal's structure or ground state is in some doubt; see the notes after the results.", "structure": {"cell": {"a": 5.281, "b": 7.126, "c": 7.068, "alpha": 102.79, "beta": 97.81, "gamma": 90.55}, "sites": [["Eu", "2i", 0.2016, 0.4352, 0.2693], ["Cu", "2i", 0.1789, 0.9068, 0.1514], ["P", "2i", 0.2864, 0.885, 0.6703], ["P", "2i", 0.3162, 0.3012, 0.7707], ["O", "2i", 0.0805, 0.8788, 0.8043], ["O", "2i", 0.1049, 0.3155, 0.9018], ["O", "2i", 0.2236, 0.7516, 0.4734], ["O", "2i", 0.2772, 0.0958, 0.6223], ["O", "2i", 0.2869, 0.4485, 0.6436], ["O", "2i", 0.4166, 0.6849, 0.1139], ["O", "2i", 0.4443, 0.1304, 0.2249]], "relaxed_in": "r²SCAN", "starting_structure": "a guess, made by putting other elements into another crystal's structure, and relaxing or resizing it with learned potentials"}, "values": {"band_gap_eV": 0.12, "gap_type": "indirect", "valence_top_at": "near k = (0.2, 0.3, 0.25)", "conduction_bottom_at": "zone-boundary point k = (0.5, 0, 0)", "least_direct_gap_eV": 0.17, "least_direct_gap_at": "near k = (0.4, −0.52, 0.03)", "band_gap_with_spin_orbit_eV": null}, "ground_state": {"method": "r²SCAN", "program": "our DFT code", "energy_above_hull_meV_per_atom": 0, "band_gap_eV": 0.0, "magnetic_order": "ferrimagnetic", "kind_of_order_is_decided_in_this_method": false}, "notes_on_the_results": {"notes": ["Both edges belong to the majority spin.", "The remaining notes are on the crystal's structure and ground state.", "The magnetic order is undecided, since the lowest states are too close to rank with confidence.", "The ground state's Fermi level lies about 0.3 eV below a gap of about 2.7 eV, with 2 holes between them for every 22 atoms."]}, "run_times": {"this_property": ["Our DFT code, HSE06 single point with band energies, 4 runs (22 atoms, 60 k-points, spin-polarised): from 82 min (bands at 9 k-points) to 2.5 h (bands at 7 k-points) on 16 vCPUs (Intel Xeon), summing to 8.1 h.", "Our DFT code, PBEsol+U single point (22 atoms, 12 k-points, spin-polarised): 3.4 min on 4 vCPUs (Intel Xeon).", "Our DFT code, PBEsol+U search for the lowest filling of the orbitals (22 atoms, 12 k-points, spin-polarised, light settings): 4.5 min on 4 vCPUs (Intel Xeon).", "Our DFT code, PBEsol+U single point (22 atoms, 12 k-points, spin-polarised): 18 s on 4 vCPUs (Intel Xeon).", "Together these used 129 vCPU-hours."]}}